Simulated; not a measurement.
{"formula": "TlC3H2S", "space_group": "P-1", "property": "Bader charges", "method": {"name": "r²SCAN, with Bader's analysis of the density", "program": "our DFT code", "known_error": "In our tests on over 100 crystals, our DFT code's and VASP's mean charges of an element differed by 0.01 e in the median, and by about 0.3 e at most, in perchlorates, where our DFT code's match a calculation with all the electrons."}, "notes": ["Sites are numbered by element in the order of the structure's list, and are given only where an element's atoms differ by 0.05 e or more.", "A Bader charge is not an oxidation state: in a salt it's usually smaller, and in an alloy it also counts how the atoms share the space.", "Our own script averages the atoms' charges, and gives any maximum of the density on a bond between two like atoms of a non-metal or metalloid to those atoms.", "The values leave out spin–orbit coupling.", "The remaining notes are on the crystal's structure and ground state.", "The gap in r²SCAN is typically 20 to 30% too narrow, by our tests.", "With spin–orbit coupling a gap in r²SCAN is usually too narrow, so it needn't be nearer the real one than the gap without."], "structure": {"cell": {"a": 6.598, "b": 6.981, "c": 9.55, "alpha": 71.03, "beta": 86.77, "gamma": 89.52}, "sites": [["Tl", "2i", 0.0426, 0.1181, 0.1377], ["Tl", "2i", 0.4995, 0.384, 0.8578], ["C", "2i", 0.0182, 0.5187, 0.3473], ["C", "2i", 0.1168, 0.3611, 0.6], ["C", "2i", 0.1346, 0.3789, 0.4507], ["C", "2i", 0.3637, 0.8625, 0.5953], ["C", "2i", 0.3782, 0.8824, 0.4457], ["C", "2i", 0.4849, 0.9793, 0.6534], ["H", "2i", 0.2092, 0.2514, 0.6768], ["H", "2i", 0.2567, 0.7531, 0.6684], ["H", "2i", 0.2825, 0.7879, 0.4059], ["H", "2i", 0.2396, 0.2819, 0.4147], ["S", "2i", 0.0407, 0.5401, 0.1577], ["S", "2i", 0.4614, 0.9589, 0.8425]], "relaxed_in": "r²SCAN", "starting_structure": "a measured one from the Crystallography Open Database"}, "values": {"mean_charges_e": {"Tl": 0.62, "C": -0.09, "H": 0.05, "S": -0.45}, "charges_of_unlike_sites_e": {"C1": -0.18, "C2": -0.05, "C3": -0.04, "C4": -0.05, "C5": -0.04, "C6": -0.17}, "mean_basin_volumes_Å3": {"Tl": 32.2, "C": 10.9, "H": 5.7, "S": 26.8}}, "ground_state": {"method": "r²SCAN", "program": "our DFT code", "energy_above_hull_meV_per_atom": 143, "magnetic_order": "none"}, "run_times": {"this_property": ["Our DFT code, r²SCAN single point with Bader charges (28 atoms, 120 k-points): 19 s on 16 vCPUs (AMD EPYC)."]}}